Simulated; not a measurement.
{"formula": "Sr6Co(CN2)2N3", "space_group": "P2_12_12", "property": "shifts of the vibrations at Γ with pressure", "method": {"name": "harmonic modes at Γ, from force constants by displacements in r²SCAN, in cells with 2% less and more volume, with the shape and atoms relaxed, in the same magnetic order", "program": "The DFT code, with our own scripts for the modes and their slopes", "known_error": "We haven't tested a magnet's slopes against measurement, but in 14 insulators without moments, half of 62 measured slopes, all under 10 cm⁻¹ per GPa, were met within 0.4."}, "notes": ["A Grüneisen parameter is −d ln ν/d ln V, and a slope is that times the frequency over the bulk modulus, both at zero pressure and 0 K.", "Under 50 cm⁻¹ neither a Grüneisen parameter nor a slope counts as a value, since a small error in the forces can change them much.", "In our tests, two codes' Grüneisen parameters differed by up to 0.15 for lines above 170 cm⁻¹, and mostly by up to 0.4 for those from 90 to 150, and none under 90 was compared. For a line near 90 cm⁻¹ that pressure softens fast, they were −5.9 and −4.4.", "Polar modes are taken at their transverse frequencies.", "The remaining notes are on the crystal's structure and ground state.", "r²SCAN can choose the wrong magnetic order, or give one to a crystal that really has none."], "caution": "The crystal's structure or ground state is in some doubt; see the notes after the results.", "structure": {"cell": {"a": 9.853, "b": 14.619, "c": 3.856}, "sites": [["Sr", "4c", 0.0723, 0.3897, 0.4384], ["Sr", "4c", 0.0936, 0.8377, 0.9936], ["Sr", "4c", 0.2453, 0.559, 0.9385], ["Co", "2a", 0, 0, 0.5223], ["C", "4c", 0.2294, 0.2213, 0.6864], ["N", "2b", 0, 0.5, 0.9333], ["N", "4c", 0.136, 0.2498, 0.8688], ["N", "4c", 0.1659, 0.947, 0.5259], ["N", "4c", 0.1687, 0.694, 0.4675]], "relaxed_in": "r²SCAN", "starting_structure": "a calculated one from the Materials Project"}, "values": {"highest_mode_slope_cm-1_per_GPa": 5.4, "highest_mode_gruneisen_parameter": 0.16, "least_gruneisen_parameter_of_modes_from_50_cm-1": 0.12, "modes": [{"frequency_cm-1": 35, "symmetry": "A", "allowed_in": "Raman", "gruneisen_parameter": null, "slope_cm-1_per_GPa": null, "kinetic_energy_and_motion": "Sr 82%"}, {"frequency_cm-1": 45, "symmetry": "B2", "allowed_in": "Raman and infrared", "gruneisen_parameter": null, "slope_cm-1_per_GPa": null, "kinetic_energy_and_motion": "Sr 80%"}, {"frequency_cm-1": 67, "symmetry": "A", "allowed_in": "Raman", "gruneisen_parameter": 1.1, "slope_cm-1_per_GPa": 1.2, "kinetic_energy_and_motion": "Sr 81%"}, {"frequency_cm-1": 69, "symmetry": "B2", "allowed_in": "Raman and infrared", "gruneisen_parameter": 2.6, "slope_cm-1_per_GPa": 2.9, "kinetic_energy_and_motion": "Sr 92%"}, {"frequency_cm-1": 69, "symmetry": "B3", "allowed_in": "Raman and infrared", "gruneisen_parameter": 1.6, "slope_cm-1_per_GPa": 1.8, "kinetic_energy_and_motion": "Sr 93%"}, {"frequency_cm-1": 75, "symmetry": "B3", "allowed_in": "Raman and infrared", "gruneisen_parameter": 2.2, "slope_cm-1_per_GPa": 2.6, "kinetic_energy_and_motion": "Sr 81%"}, {"frequency_cm-1": 77, "symmetry": "B1", "allowed_in": "Raman and infrared", "gruneisen_parameter": 3.7, "slope_cm-1_per_GPa": 4.5, "kinetic_energy_and_motion": "Sr 76%, N 18%"}, {"frequency_cm-1": 78, "symmetry": "A", "allowed_in": "Raman", "gruneisen_parameter": 1.6, "slope_cm-1_per_GPa": 2.0, "kinetic_energy_and_motion": "Sr 89%"}, {"frequency_cm-1": 83, "symmetry": "B2", "allowed_in": "Raman and infrared", "gruneisen_parameter": 2.0, "slope_cm-1_per_GPa": 2.7, "kinetic_energy_and_motion": "Sr 58%, N 28%"}, {"frequency_cm-1": 84, "symmetry": "B1", "allowed_in": "Raman and infrared", "gruneisen_parameter": 2.2, "slope_cm-1_per_GPa": 3.0, "kinetic_energy_and_motion": "Sr 92%"}, {"frequency_cm-1": 89, "symmetry": "B3", "allowed_in": "Raman and infrared", "gruneisen_parameter": 2.0, "slope_cm-1_per_GPa": 2.9, "kinetic_energy_and_motion": "Sr 73%, N 17%"}, {"frequency_cm-1": 90, "symmetry": "B1", "allowed_in": "Raman and infrared", "gruneisen_parameter": 1.2, "slope_cm-1_per_GPa": 1.7, "kinetic_energy_and_motion": "Sr 91%"}, {"frequency_cm-1": 91, "symmetry": "A", "allowed_in": "Raman", "gruneisen_parameter": 0.6, "slope_cm-1_per_GPa": 0.9, "kinetic_energy_and_motion": "Sr 82%"}, {"frequency_cm-1": 94, "symmetry": "B3", "allowed_in": "Raman and infrared", "gruneisen_parameter": 1.8, "slope_cm-1_per_GPa": 2.7, "kinetic_energy_and_motion": "Sr 81%, N 16%"}, {"frequency_cm-1": 97, "symmetry": "B2", "allowed_in": "Raman and infrared", "gruneisen_parameter": 1.6, "slope_cm-1_per_GPa": 2.5, "kinetic_energy_and_motion": "Sr 93%"}, {"frequency_cm-1": 101, "symmetry": "B2", "allowed_in": "Raman and infrared", "gruneisen_parameter": 1.6, "slope_cm-1_per_GPa": 2.5, "kinetic_energy_and_motion": "Sr 94%"}, {"frequency_cm-1": 102, "symmetry": "A", "allowed_in": "Raman", "gruneisen_parameter": 2.1, "slope_cm-1_per_GPa": 3.4, "kinetic_energy_and_motion": "Sr 82%"}, {"frequency_cm-1": 103, "symmetry": "B3", "allowed_in": "Raman and infrared", "gruneisen_parameter": 2.0, "slope_cm-1_per_GPa": 3.2, "kinetic_energy_and_motion": "Sr 86%"}, {"frequency_cm-1": 109, "symmetry": "B3", "allowed_in": "Raman and infrared", "gruneisen_parameter": 0.6, "slope_cm-1_per_GPa": 1.1, "kinetic_energy_and_motion": "Sr 86%"}, {"frequency_cm-1": 110, "symmetry": "A", "allowed_in": "Raman", "gruneisen_parameter": 0.6, "slope_cm-1_per_GPa": 1.1, "kinetic_energy_and_motion": "Sr 74%, N 19%"}, {"frequency_cm-1": 111, "symmetry": "B1", "allowed_in": "Raman and infrared", "gruneisen_parameter": 1.4, "slope_cm-1_per_GPa": 2.5, "kinetic_energy_and_motion": "Sr 92%"}, {"frequency_cm-1": 121, "symmetry": "B2", "allowed_in": "Raman and infrared", "gruneisen_parameter": 1.4, "slope_cm-1_per_GPa": 2.8, "kinetic_energy_and_motion": "N 47%, Sr 44%"}, {"frequency_cm-1": 126, "symmetry": "B3", "allowed_in": "Raman and infrared", "gruneisen_parameter": 1.3, "slope_cm-1_per_GPa": 2.6, "kinetic_energy_and_motion": "Sr 45%, N 30%, Co 15%"}, {"frequency_cm-1": 128, "symmetry": "B1", "allowed_in": "Raman and infrared", "gruneisen_parameter": 1.4, "slope_cm-1_per_GPa": 2.9, "kinetic_energy_and_motion": "Sr 82%"}, {"frequency_cm-1": 131, "symmetry": "B1", "allowed_in": "Raman and infrared", "gruneisen_parameter": 1.2, "slope_cm-1_per_GPa": 2.4, "kinetic_energy_and_motion": "Sr 49%, N 35%"}, {"frequency_cm-1": 131, "symmetry": "A", "allowed_in": "Raman", "gruneisen_parameter": 1.4, "slope_cm-1_per_GPa": 3.0, "kinetic_energy_and_motion": "Sr 79%, N 15%"}, {"frequency_cm-1": 132, "symmetry": "B2", "allowed_in": "Raman and infrared", "gruneisen_parameter": 1.4, "slope_cm-1_per_GPa": 2.8, "kinetic_energy_and_motion": "Sr 78%"}, {"frequency_cm-1": 135, "symmetry": "B3", "allowed_in": "Raman and infrared", "gruneisen_parameter": 1.6, "slope_cm-1_per_GPa": 3.4, "kinetic_energy_and_motion": "Sr 45%, N 28%, Co 22%"}, {"frequency_cm-1": 138, "symmetry": "B2", "allowed_in": "Raman and infrared", "gruneisen_parameter": 2.1, "slope_cm-1_per_GPa": 4.5, "kinetic_energy_and_motion": "Sr 46%, Co 38%, N 17%"}, {"frequency_cm-1": 139, "symmetry": "A", "allowed_in": "Raman", "gruneisen_parameter": 1.2, "slope_cm-1_per_GPa": 2.7, "kinetic_energy_and_motion": "Sr 55%, N 34%"}, {"frequency_cm-1": 140, "symmetry": "B1", "allowed_in": "Raman and infrared", "gruneisen_parameter": 1.4, "slope_cm-1_per_GPa": 3.0, "kinetic_energy_and_motion": "Sr 83%"}, {"frequency_cm-1": 160, "symmetry": "B1", "allowed_in": "Raman and infrared", "gruneisen_parameter": 1.3, "slope_cm-1_per_GPa": 3.3, "kinetic_energy_and_motion": "Sr 66%, Co 17%"}, {"frequency_cm-1": 161, "symmetry": "B3", "allowed_in": "Raman and infrared", "gruneisen_parameter": 1.2, "slope_cm-1_per_GPa": 3.1, "kinetic_energy_and_motion": "Sr 52%, Co 34%"}, {"frequency_cm-1": 161, "symmetry": "A", "allowed_in": "Raman", "gruneisen_parameter": 1.7, "slope_cm-1_per_GPa": 4.5, "kinetic_energy_and_motion": "Co 59%, Sr 24%, N 16%"}, {"frequency_cm-1": 165, "symmetry": "B2", "allowed_in": "Raman and infrared", "gruneisen_parameter": 1.1, "slope_cm-1_per_GPa": 2.9, "kinetic_energy_and_motion": "Sr 68%, Co 20%"}, {"frequency_cm-1": 168, "symmetry": "B1", "allowed_in": "Raman and infrared", "gruneisen_parameter": 1.2, "slope_cm-1_per_GPa": 3.3, "kinetic_energy_and_motion": "Co 48%, Sr 38%"}, {"frequency_cm-1": 169, "symmetry": "B2", "allowed_in": "Raman and infrared", "gruneisen_parameter": 1.4, "slope_cm-1_per_GPa": 3.9, "kinetic_energy_and_motion": "Sr 86%"}, {"frequency_cm-1": 170, "symmetry": "A", "allowed_in": "Raman", "gruneisen_parameter": 1.19, "slope_cm-1_per_GPa": 3.2, "kinetic_energy_and_motion": "Sr 79%, N 19%"}, {"frequency_cm-1": 170, "symmetry": "B3", "allowed_in": "Raman and infrared", "gruneisen_parameter": 1.02, "slope_cm-1_per_GPa": 2.8, "kinetic_energy_and_motion": "Sr 90%"}, {"frequency_cm-1": 172, "symmetry": "B2", "allowed_in": "Raman and infrared", "gruneisen_parameter": 1.41, "slope_cm-1_per_GPa": 3.9, "kinetic_energy_and_motion": "Co 48%, Sr 33%, N 18%"}, {"frequency_cm-1": 184, "symmetry": "B1", "allowed_in": "Raman and infrared", "gruneisen_parameter": 1.1, "slope_cm-1_per_GPa": 3.2, "kinetic_energy_and_motion": "Sr 82%"}, {"frequency_cm-1": 186, "symmetry": "B3", "allowed_in": "Raman and infrared", "gruneisen_parameter": 1.4, "slope_cm-1_per_GPa": 4.1, "kinetic_energy_and_motion": "Co 44%, Sr 27%, N 25%"}, {"frequency_cm-1": 191, "symmetry": "A", "allowed_in": "Raman", "gruneisen_parameter": 1.34, "slope_cm-1_per_GPa": 4.1, "kinetic_energy_and_motion": "Sr 66%, N 25%"}, {"frequency_cm-1": 206, "symmetry": "B3", "allowed_in": "Raman and infrared", "gruneisen_parameter": 1.96, "slope_cm-1_per_GPa": 6.4, "kinetic_energy_and_motion": "N 55%, Sr 21%, C 17%; shifts CN₂ groups"}, {"frequency_cm-1": 208, "symmetry": "B2", "allowed_in": "Raman and infrared", "gruneisen_parameter": 1.86, "slope_cm-1_per_GPa": 6.2, "kinetic_energy_and_motion": "N 64%, Co 15%"}, {"frequency_cm-1": 208, "symmetry": "A", "allowed_in": "Raman", "gruneisen_parameter": 2.05, "slope_cm-1_per_GPa": 6.8, "kinetic_energy_and_motion": "N 50%, Sr 34%, C 15%; shifts CN₂ groups"}, {"frequency_cm-1": 212, "symmetry": "A", "allowed_in": "Raman", "gruneisen_parameter": 1.71, "slope_cm-1_per_GPa": 5.8, "kinetic_energy_and_motion": "N 52%, Sr 34%"}, {"frequency_cm-1": 214, "symmetry": "B3", "allowed_in": "Raman and infrared", "gruneisen_parameter": 2.27, "slope_cm-1_per_GPa": 7.8, "kinetic_energy_and_motion": "N 71%, Sr 15%"}, {"frequency_cm-1": 218, "symmetry": "B2", "allowed_in": "Raman and infrared", "gruneisen_parameter": 1.82, "slope_cm-1_per_GPa": 6.3, "kinetic_energy_and_motion": "N 67%, C 17%; shifts CN₂ groups"}, {"frequency_cm-1": 226, "symmetry": "B1", "allowed_in": "Raman and infrared", "gruneisen_parameter": 2.24, "slope_cm-1_per_GPa": 8.1, "kinetic_energy_and_motion": "N 78%; turns CN₂ groups"}, {"frequency_cm-1": 229, "symmetry": "A", "allowed_in": "Raman", "gruneisen_parameter": 2.4, "slope_cm-1_per_GPa": 8.8, "kinetic_energy_and_motion": "N 78%, Sr 16%; turns CN₂ groups"}, {"frequency_cm-1": 233, "symmetry": "B2", "allowed_in": "Raman and infrared", "gruneisen_parameter": 2.35, "slope_cm-1_per_GPa": 8.7, "kinetic_energy_and_motion": "N 84%"}, {"frequency_cm-1": 234, "symmetry": "B3", "allowed_in": "Raman and infrared", "gruneisen_parameter": 2.01, "slope_cm-1_per_GPa": 7.5, "kinetic_energy_and_motion": "N 89%"}, {"frequency_cm-1": 234, "symmetry": "B1", "allowed_in": "Raman and infrared", "gruneisen_parameter": 1.75, "slope_cm-1_per_GPa": 6.5, "kinetic_energy_and_motion": "N 66%, C 19%; shifts CN₂ groups"}, {"frequency_cm-1": 235, "symmetry": "B3", "allowed_in": "Raman and infrared", "gruneisen_parameter": 2.07, "slope_cm-1_per_GPa": 7.8, "kinetic_energy_and_motion": "N 84%; turns CN₂ groups"}, {"frequency_cm-1": 248, "symmetry": "B1", "allowed_in": "Raman and infrared", "gruneisen_parameter": 1.61, "slope_cm-1_per_GPa": 6.4, "kinetic_energy_and_motion": "N 90%; turns CN₂ groups"}, {"frequency_cm-1": 249, "symmetry": "B2", "allowed_in": "Raman and infrared", "gruneisen_parameter": 1.89, "slope_cm-1_per_GPa": 7.5, "kinetic_energy_and_motion": "N 79%"}, {"frequency_cm-1": 258, "symmetry": "A", "allowed_in": "Raman", "gruneisen_parameter": 1.95, "slope_cm-1_per_GPa": 8.0, "kinetic_energy_and_motion": "N 88%"}, {"frequency_cm-1": 259, "symmetry": "B2", "allowed_in": "Raman and infrared", "gruneisen_parameter": 1.75, "slope_cm-1_per_GPa": 7.2, "kinetic_energy_and_motion": "N 88%; turns CN₂ groups"}, {"frequency_cm-1": 261, "symmetry": "B3", "allowed_in": "Raman and infrared", "gruneisen_parameter": 1.85, "slope_cm-1_per_GPa": 7.7, "kinetic_energy_and_motion": "N 86%; turns CN₂ groups"}, {"frequency_cm-1": 266, "symmetry": "B1", "allowed_in": "Raman and infrared", "gruneisen_parameter": 1.81, "slope_cm-1_per_GPa": 7.7, "kinetic_energy_and_motion": "N 96%"}, {"frequency_cm-1": 275, "symmetry": "A", "allowed_in": "Raman", "gruneisen_parameter": 1.71, "slope_cm-1_per_GPa": 7.5, "kinetic_energy_and_motion": "N 92%"}, {"frequency_cm-1": 290, "symmetry": "B1", "allowed_in": "Raman and infrared", "gruneisen_parameter": 1.23, "slope_cm-1_per_GPa": 5.7, "kinetic_energy_and_motion": "N 83%"}, {"frequency_cm-1": 292, "symmetry": "A", "allowed_in": "Raman", "gruneisen_parameter": 1.2, "slope_cm-1_per_GPa": 5.6, "kinetic_energy_and_motion": "N 86%"}, {"frequency_cm-1": 312, "symmetry": "B1", "allowed_in": "Raman and infrared", "gruneisen_parameter": 1.35, "slope_cm-1_per_GPa": 6.7, "kinetic_energy_and_motion": "N 61%, Sr 21%, C 18%; shifts CN₂ groups"}, {"frequency_cm-1": 340, "symmetry": "B3", "allowed_in": "Raman and infrared", "gruneisen_parameter": 0.84, "slope_cm-1_per_GPa": 4.6, "kinetic_energy_and_motion": "N 94%"}, {"frequency_cm-1": 344, "symmetry": "B2", "allowed_in": "Raman and infrared", "gruneisen_parameter": 0.84, "slope_cm-1_per_GPa": 4.6, "kinetic_energy_and_motion": "N 93%"}, {"frequency_cm-1": 373, "symmetry": "B2", "allowed_in": "Raman and infrared", "gruneisen_parameter": 1.11, "slope_cm-1_per_GPa": 6.6, "kinetic_energy_and_motion": "N 93%"}, {"frequency_cm-1": 381, "symmetry": "B3", "allowed_in": "Raman and infrared", "gruneisen_parameter": 1.14, "slope_cm-1_per_GPa": 6.9, "kinetic_energy_and_motion": "N 93%"}, {"frequency_cm-1": 391, "symmetry": "A", "allowed_in": "Raman", "gruneisen_parameter": 1.09, "slope_cm-1_per_GPa": 6.8, "kinetic_energy_and_motion": "N 94%"}, {"frequency_cm-1": 393, "symmetry": "B1", "allowed_in": "Raman and infrared", "gruneisen_parameter": 1.11, "slope_cm-1_per_GPa": 7.0, "kinetic_energy_and_motion": "N 93%"}, {"frequency_cm-1": 400, "symmetry": "B2", "allowed_in": "Raman and infrared", "gruneisen_parameter": 0.94, "slope_cm-1_per_GPa": 6.0, "kinetic_energy_and_motion": "N 95%"}, {"frequency_cm-1": 419, "symmetry": "B3", "allowed_in": "Raman and infrared", "gruneisen_parameter": 0.94, "slope_cm-1_per_GPa": 6.3, "kinetic_energy_and_motion": "N 92%"}, {"frequency_cm-1": 642, "symmetry": "A", "allowed_in": "Raman", "gruneisen_parameter": 0.8, "slope_cm-1_per_GPa": 8.2, "kinetic_energy_and_motion": "N 96%; stretches Co–N"}, {"frequency_cm-1": 644, "symmetry": "B1", "allowed_in": "Raman and infrared", "gruneisen_parameter": 0.81, "slope_cm-1_per_GPa": 8.3, "kinetic_energy_and_motion": "N 98%; stretches Co–N"}, {"frequency_cm-1": 646, "symmetry": "B2", "allowed_in": "Raman and infrared", "gruneisen_parameter": 0.71, "slope_cm-1_per_GPa": 7.4, "kinetic_energy_and_motion": "N 72%, Co 26%; stretches Co–N"}, {"frequency_cm-1": 647, "symmetry": "B3", "allowed_in": "Raman and infrared", "gruneisen_parameter": 0.7, "slope_cm-1_per_GPa": 7.2, "kinetic_energy_and_motion": "N 70%, Co 24%; stretches Co–N"}, {"frequency_cm-1": 666, "symmetry": "B3", "allowed_in": "Raman and infrared", "gruneisen_parameter": 0.13, "slope_cm-1_per_GPa": 1.4, "kinetic_energy_and_motion": "C 73%, N 27%; bends CN₂ groups"}, {"frequency_cm-1": 666, "symmetry": "B2", "allowed_in": "Raman and infrared", "gruneisen_parameter": 0.13, "slope_cm-1_per_GPa": 1.4, "kinetic_energy_and_motion": "C 73%, N 27%; bends CN₂ groups"}, {"frequency_cm-1": 666, "symmetry": "A", "allowed_in": "Raman", "gruneisen_parameter": 0.14, "slope_cm-1_per_GPa": 1.5, "kinetic_energy_and_motion": "C 73%, N 27%; bends CN₂ groups"}, {"frequency_cm-1": 667, "symmetry": "B1", "allowed_in": "Raman and infrared", "gruneisen_parameter": 0.15, "slope_cm-1_per_GPa": 1.6, "kinetic_energy_and_motion": "C 72%, N 28%; bends CN₂ groups"}, {"frequency_cm-1": 679, "symmetry": "A", "allowed_in": "Raman", "gruneisen_parameter": 0.12, "slope_cm-1_per_GPa": 1.3, "kinetic_energy_and_motion": "C 73%, N 27%; turns CN₂ groups"}, {"frequency_cm-1": 680, "symmetry": "B2", "allowed_in": "Raman and infrared", "gruneisen_parameter": 0.12, "slope_cm-1_per_GPa": 1.2, "kinetic_energy_and_motion": "C 73%, N 26%; turns CN₂ groups"}, {"frequency_cm-1": 680, "symmetry": "B3", "allowed_in": "Raman and infrared", "gruneisen_parameter": 0.14, "slope_cm-1_per_GPa": 1.5, "kinetic_energy_and_motion": "C 71%, N 28%; turns CN₂ groups"}, {"frequency_cm-1": 682, "symmetry": "B1", "allowed_in": "Raman and infrared", "gruneisen_parameter": 0.12, "slope_cm-1_per_GPa": 1.3, "kinetic_energy_and_motion": "C 73%, N 27%; turns CN₂ groups"}, {"frequency_cm-1": 1286, "symmetry": "B2", "allowed_in": "Raman and infrared", "gruneisen_parameter": 0.16, "slope_cm-1_per_GPa": 3.3, "kinetic_energy_and_motion": "N 100%; stretches C–N symmetrically"}, {"frequency_cm-1": 1286, "symmetry": "B1", "allowed_in": "Raman and infrared", "gruneisen_parameter": 0.16, "slope_cm-1_per_GPa": 3.3, "kinetic_energy_and_motion": "N 100%; stretches C–N symmetrically"}, {"frequency_cm-1": 1286, "symmetry": "B3", "allowed_in": "Raman and infrared", "gruneisen_parameter": 0.16, "slope_cm-1_per_GPa": 3.4, "kinetic_energy_and_motion": "N 100%; stretches C–N symmetrically"}, {"frequency_cm-1": 1286, "symmetry": "A", "allowed_in": "Raman", "gruneisen_parameter": 0.16, "slope_cm-1_per_GPa": 3.4, "kinetic_energy_and_motion": "N 100%; stretches C–N symmetrically"}, {"frequency_cm-1": 2015, "symmetry": "B3", "allowed_in": "Raman and infrared", "gruneisen_parameter": 0.18, "slope_cm-1_per_GPa": 5.8, "kinetic_energy_and_motion": "C 70%, N 30%; stretches C–N antisymmetrically"}, {"frequency_cm-1": 2016, "symmetry": "A", "allowed_in": "Raman", "gruneisen_parameter": 0.18, "slope_cm-1_per_GPa": 5.8, "kinetic_energy_and_motion": "C 70%, N 30%; stretches C–N antisymmetrically"}, {"frequency_cm-1": 2045, "symmetry": "B2", "allowed_in": "Raman and infrared", "gruneisen_parameter": 0.17, "slope_cm-1_per_GPa": 5.6, "kinetic_energy_and_motion": "C 69%, N 31%; stretches C–N antisymmetrically"}, {"frequency_cm-1": 2056, "symmetry": "B1", "allowed_in": "Raman and infrared", "gruneisen_parameter": 0.16, "slope_cm-1_per_GPa": 5.4, "kinetic_energy_and_motion": "C 69%, N 31%; stretches C–N antisymmetrically"}], "bulk_modulus_GPa": 63, "percent_change_of_axes_for_1_percent_of_volume": {"a": 0.26, "b": 0.38, "c": 0.37}}, "ground_state": {"method": "r²SCAN", "program": "dft", "energy_above_hull_meV_per_atom": 0, "magnetic_order": "antiferromagnetic"}, "notes_on_the_results": {"notes": ["A separate calculation of its harmonic spectrum, by frozen waves, found no imaginary mode at its own wavevectors.", "The remaining notes are on the crystal's structure and ground state.", "Without a U, the gap in r²SCAN of a compound with moments on an open d shell can be several times too narrow."]}, "run_times": {"this_property": ["r²SCAN relaxation in a fixed cell, 6 runs (64 atoms, 36 k-points, spin-polarised): from 2.3 min (3 steps) to 7.7 min (4 steps) on 16 vCPUs (AMD EPYC), summing to 26 min.", "r²SCAN finite-difference Γ-point phonons with their ground state, 3 runs (64 atoms, 24 k-points, spin-polarised): 56 to 91 min each on 16 vCPUs (AMD EPYC), summing to 3.7 h.", "Together these used 66 vCPU-hours."]}}